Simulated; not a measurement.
{"series": "decomposition of an adsorbed fragment, as the crystal changes (reaction: BCl* → B* + Cl*; face: (001)-2×1; cover of the other sites: none; strain: that of growth on Si; bridging the two atoms of one dimer (Si and Si))", "what_changes": "the crystal", "about": "These values are gathered from the members' own records, and the series may have further members that aren't given here. A pair of members is compared in the methods that have both. The methods disagree on it if two put it in opposite orders, each by more than any stated margin, and it's otherwise too close to tell if one is within that margin. Signs are counted likewise. A percentage is null where the mean size is within the margin. Agreement between methods doesn't show that they're right.", "quantities": [{"quantity": "the barrier from the lowest earlier minimum on the surface to the saddle, in eV", "methods_and_checks": ["Plane-wave PAW DFT on slabs in the DFT code, with no zero-point terms. A learned potential proposed the structures, r²SCAN+rVV10 converged them, and any other method is a single point on those. This sort of step missed our check against measurements. Against a barrier that we estimated from the measured lifetime of SiH₃ on Si(001) and an assumed prefactor, with zero-point terms added and the lowest of our mechanisms, r²SCAN+rVV10 was 0.34 eV too low (36% of its size). On the same structures the error was 0.34 eV (37%) in HSE06-D3(BJ), 0.53 eV (56%) in rev-vdW-DF2, 0.40 eV (43%) in RPBE. RPBE has no dispersion term, so can put a state that dispersion binds, as it does a large adsorbed molecule, far too high. The methods' agreement is therefore also counted without it."], "members": [{"member": "Si", "note": "Its own record lists a doubt.", "r²SCAN+rVV10": 1.17, "HSE06-D3(BJ)": 1.22, "rev-vdW-DF2": 1.07, "RPBE": 1.21}, {"member": "Si₀.₅Ge₀.₅", "note": "Its own record lists a doubt. ", "r²SCAN+rVV10": 1.07, "HSE06-D3(BJ)": 1.15, "rev-vdW-DF2": 0.94, "RPBE": 1.09}], "agreement": {"margin": 0.03, "all methods but RPBE": {"on_each_member's_sign": {"agree": 2, "disagree": 0}, "on_each_pair's_order": {"agree": 1, "disagree": 0}}, "all methods": {"on_each_member's_sign": {"agree": 2, "disagree": 0}, "on_each_pair's_order": {"agree": 1, "disagree": 0}}, "HSE06-D3(BJ) against r²SCAN+rVV10": {"on_each_member's_sign": {"agree": 2, "disagree": 0}, "on_each_pair's_order": {"agree": 1, "disagree": 0}, "mean_difference": 0.065, "mean_absolute_difference_as_percent_of_the_mean_size": 5.8, "mean_absolute_difference_in_changes_between_members_as_percent_of_their_mean_size": 30.0}, "rev-vdW-DF2 against r²SCAN+rVV10": {"on_each_member's_sign": {"agree": 2, "disagree": 0}, "on_each_pair's_order": {"agree": 1, "disagree": 0}, "mean_difference": -0.115, "mean_absolute_difference_as_percent_of_the_mean_size": 10.3, "mean_absolute_difference_in_changes_between_members_as_percent_of_their_mean_size": 30.0}, "RPBE against r²SCAN+rVV10": {"on_each_member's_sign": {"agree": 2, "disagree": 0}, "on_each_pair's_order": {"agree": 1, "disagree": 0}, "mean_difference": 0.03, "mean_absolute_difference_as_percent_of_the_mean_size": 2.7, "mean_absolute_difference_in_changes_between_members_as_percent_of_their_mean_size": 20.0}}}, {"quantity": "the largest rise on the whole way from the reactants to the products, any desorption included, in eV", "methods_and_checks": ["Plane-wave PAW DFT on slabs in the DFT code, with no zero-point terms. A learned potential proposed the structures, r²SCAN+rVV10 converged them, and any other method is a single point on those. This sort of step missed our check against measurements. Against a barrier that we estimated from the measured lifetime of SiH₃ on Si(001) and an assumed prefactor, with zero-point terms added and the lowest of our mechanisms, r²SCAN+rVV10 was 0.34 eV too low (36% of its size). On the same structures the error was 0.34 eV (37%) in HSE06-D3(BJ), 0.53 eV (56%) in rev-vdW-DF2, 0.40 eV (43%) in RPBE. RPBE has no dispersion term, so can put a state that dispersion binds, as it does a large adsorbed molecule, far too high. The methods' agreement is therefore also counted without it."], "members": [{"member": "Si", "note": "Its own record lists a doubt.", "r²SCAN+rVV10": 1.17, "HSE06-D3(BJ)": 1.22, "rev-vdW-DF2": 1.07, "RPBE": 1.21}, {"member": "Si₀.₅Ge₀.₅", "note": "Its own record lists a doubt. ", "r²SCAN+rVV10": 1.07, "HSE06-D3(BJ)": 1.15, "rev-vdW-DF2": 0.94, "RPBE": 1.09}], "agreement": {"margin": 0.03, "all methods but RPBE": {"on_each_member's_sign": {"agree": 2, "disagree": 0}, "on_each_pair's_order": {"agree": 1, "disagree": 0}}, "all methods": {"on_each_member's_sign": {"agree": 2, "disagree": 0}, "on_each_pair's_order": {"agree": 1, "disagree": 0}}, "HSE06-D3(BJ) against r²SCAN+rVV10": {"on_each_member's_sign": {"agree": 2, "disagree": 0}, "on_each_pair's_order": {"agree": 1, "disagree": 0}, "mean_difference": 0.065, "mean_absolute_difference_as_percent_of_the_mean_size": 5.8, "mean_absolute_difference_in_changes_between_members_as_percent_of_their_mean_size": 30.0}, "rev-vdW-DF2 against r²SCAN+rVV10": {"on_each_member's_sign": {"agree": 2, "disagree": 0}, "on_each_pair's_order": {"agree": 1, "disagree": 0}, "mean_difference": -0.115, "mean_absolute_difference_as_percent_of_the_mean_size": 10.3, "mean_absolute_difference_in_changes_between_members_as_percent_of_their_mean_size": 30.0}, "RPBE against r²SCAN+rVV10": {"on_each_member's_sign": {"agree": 2, "disagree": 0}, "on_each_pair's_order": {"agree": 1, "disagree": 0}, "mean_difference": 0.03, "mean_absolute_difference_as_percent_of_the_mean_size": 2.7, "mean_absolute_difference_in_changes_between_members_as_percent_of_their_mean_size": 20.0}}}, {"quantity": "the reaction energy, in eV", "methods_and_checks": ["Plane-wave PAW DFT on slabs in the DFT code, with no zero-point terms. A learned potential proposed the structures, r²SCAN+rVV10 converged them, and any other method is a single point on those. This sort of step missed our check against measurements. Against a barrier that we estimated from the measured lifetime of SiH₃ on Si(001) and an assumed prefactor, with zero-point terms added and the lowest of our mechanisms, r²SCAN+rVV10 was 0.34 eV too low (36% of its size). On the same structures the error was 0.34 eV (37%) in HSE06-D3(BJ), 0.53 eV (56%) in rev-vdW-DF2, 0.40 eV (43%) in RPBE. RPBE has no dispersion term, so can put a state that dispersion binds, as it does a large adsorbed molecule, far too high. The methods' agreement is therefore also counted without it."], "members": [{"member": "Si", "note": "Its own record lists a doubt.", "r²SCAN+rVV10": 0.05, "HSE06-D3(BJ)": -0.06, "rev-vdW-DF2": -0.06, "RPBE": 0.07}, {"member": "Si₀.₅Ge₀.₅", "note": "Its own record lists a doubt.", "r²SCAN+rVV10": 0.45, "HSE06-D3(BJ)": 0.47, "rev-vdW-DF2": 0.39, "RPBE": 0.48}], "agreement": {"margin": 0.03, "all methods but RPBE": {"on_each_member's_sign": {"agree": 1, "disagree": 1}, "on_each_pair's_order": {"agree": 1, "disagree": 0}}, "all methods": {"on_each_member's_sign": {"agree": 1, "disagree": 1}, "on_each_pair's_order": {"agree": 1, "disagree": 0}}, "HSE06-D3(BJ) against r²SCAN+rVV10": {"on_each_member's_sign": {"agree": 1, "disagree": 1}, "on_each_pair's_order": {"agree": 1, "disagree": 0}, "mean_difference": -0.045, "mean_absolute_difference_as_percent_of_the_mean_size": 26.0, "mean_absolute_difference_in_changes_between_members_as_percent_of_their_mean_size": 32.5}, "rev-vdW-DF2 against r²SCAN+rVV10": {"on_each_member's_sign": {"agree": 1, "disagree": 1}, "on_each_pair's_order": {"agree": 1, "disagree": 0}, "mean_difference": -0.085, "mean_absolute_difference_as_percent_of_the_mean_size": 34.0, "mean_absolute_difference_in_changes_between_members_as_percent_of_their_mean_size": 12.5}, "RPBE against r²SCAN+rVV10": {"on_each_member's_sign": {"agree": 2, "disagree": 0}, "on_each_pair's_order": {"agree": 1, "disagree": 0}, "mean_difference": 0.025, "mean_absolute_difference_as_percent_of_the_mean_size": 10.0, "mean_absolute_difference_in_changes_between_members_as_percent_of_their_mean_size": 2.5}}}]}